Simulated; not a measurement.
{"formula": "Ti3SnO8", "space_group": "P2", "property": "Raman spectrum", "method": {"name": "harmonic modes at Γ, from force constants, Born charges and Raman tensors by perturbation theory in r²SCAN, with Placzek's formula for a powder's areas at 532 nm and 300 K, off resonance", "program": "The DFT code, with our own scripts for the modes, their symmetries and their areas", "known_error": "In our tests on 40 insulators, half of 110 measured Raman lines were met within 1.4%, and nine in ten within 7%; the line of largest area was the one that is measured strongest in 8 of 10 crystals (whose spectra we took from memory), and no efficiency was set against a measured one."}, "notes": ["Strongest means of largest area. Widths aren't calculated, and a narrow line may stand taller.", "Only a few kinds of bond are examined in naming a mode's motion, so it may also stretch others.", "The values leave out spin–orbit coupling.", "The remaining notes are on the crystal's structure and ground state.", "The gap in r²SCAN is typically 20 to 30% too narrow, by our tests."], "caution": "Some of these results are doubtful; see the notes after them.", "structure": {"cell": {"a": 4.599, "b": 5.589, "c": 4.97, "beta": 90.49}, "sites": [["Ti", "1a", 0, 0, 0], ["Ti", "1b", 0, 0.658, 0.5], ["Ti", "1c", 0.5, 0.5131, 0], ["Sn", "1d", 0.5, 0.1578, 0.5], ["O", "2e", 0.2188, 0.9296, 0.6772], ["O", "2e", 0.2324, 0.7054, 0.175], ["O", "2e", 0.2651, 0.2091, 0.155], ["O", "2e", 0.2694, 0.4453, 0.6739]], "relaxed_in": "r²SCAN", "starting_structure": "a calculated one from the Alexandria database"}, "values": {"lines_allowed_by_symmetry": 33, "strongest_line_cm-1": 424, "strongest_line_percent_of_area": 12, "strongest_line_efficiency_1e-9_per_cm_per_sr": 330, "total_efficiency_1e-9_per_cm_per_sr": 2700, "lines": [{"frequency_cm-1": 135, "symmetry": "B", "area_percent_of_strongest": 23, "kinetic_energy_and_motion": "Ti 78%, Sn 16%"}, {"frequency_cm-1": 166, "symmetry": "B", "area_percent_of_strongest": 4, "kinetic_energy_and_motion": "Ti 61%, Sn 26%"}, {"frequency_cm-1": 168, "symmetry": "A", "area_percent_of_strongest": 35, "kinetic_energy_and_motion": "Ti 51%, Sn 35%"}, {"frequency_cm-1": 194, "symmetry": "B", "area_percent_of_strongest": 2, "kinetic_energy_and_motion": "O 59%, Sn 30%"}, {"frequency_cm-1": 221, "symmetry": "B", "area_percent_of_strongest": 4, "kinetic_energy_and_motion": "O 87%"}, {"frequency_cm-1": 233, "symmetry": "B", "area_percent_of_strongest": 6, "kinetic_energy_and_motion": "O 75%, Ti 19%"}, {"frequency_cm-1": 254, "symmetry": "B", "area_percent_of_strongest": 25, "kinetic_energy_and_motion": "O 56%, Ti 39%; stretches Ti–O"}, {"frequency_cm-1": 281, "symmetry": "A", "area_percent_of_strongest": 23, "kinetic_energy_and_motion": "O 44%, Ti 36%, Sn 20%"}, {"frequency_cm-1": 284, "symmetry": "B", "area_percent_of_strongest": 22, "kinetic_energy_and_motion": "Ti 52%, O 30%, Sn 18%"}, {"frequency_cm-1": 293, "symmetry": "B", "area_percent_of_strongest": 20, "kinetic_energy_and_motion": "Ti 69%, O 29%"}, {"frequency_cm-1": 309, "symmetry": "A", "area_percent_of_strongest": 46, "kinetic_energy_and_motion": "O 63%, Ti 36%"}, {"frequency_cm-1": 317, "symmetry": "A", "area_percent_of_strongest": 72, "kinetic_energy_and_motion": "Ti 53%, O 40%"}, {"frequency_cm-1": 329, "symmetry": "A", "area_percent_of_strongest": 52, "kinetic_energy_and_motion": "O 67%, Ti 33%"}, {"frequency_cm-1": 338, "symmetry": "B", "area_percent_of_strongest": 15, "kinetic_energy_and_motion": "O 96%"}, {"frequency_cm-1": 355, "symmetry": "A", "area_percent_of_strongest": 13, "kinetic_energy_and_motion": "O 81%, Ti 19%"}, {"frequency_cm-1": 372, "symmetry": "B", "area_percent_of_strongest": 16, "kinetic_energy_and_motion": "O 64%, Ti 30%; stretches Ti–O"}, {"frequency_cm-1": 396, "symmetry": "B", "area_percent_of_strongest": 18, "kinetic_energy_and_motion": "O 80%, Ti 17%; stretches Ti–O"}, {"frequency_cm-1": 417, "symmetry": "A", "area_percent_of_strongest": 71, "kinetic_energy_and_motion": "O 98%"}, {"frequency_cm-1": 424, "symmetry": "A", "area_percent_of_strongest": 100, "kinetic_energy_and_motion": "O 99%; stretches Ti–O"}, {"frequency_cm-1": 435, "symmetry": "B", "area_percent_of_strongest": 44, "kinetic_energy_and_motion": "O 88%; stretches Ti–O"}, {"frequency_cm-1": 458, "symmetry": "B", "area_percent_of_strongest": 17, "kinetic_energy_and_motion": "O 47%, Ti 47%"}, {"frequency_cm-1": 467, "symmetry": "A", "area_percent_of_strongest": 13, "kinetic_energy_and_motion": "O 94%; stretches Ti–O"}, {"frequency_cm-1": 478, "symmetry": "B", "area_percent_of_strongest": 12, "kinetic_energy_and_motion": "O 76%, Ti 16%"}, {"frequency_cm-1": 495, "symmetry": "B", "area_percent_of_strongest": 12, "kinetic_energy_and_motion": "O 83%, Ti 16%; stretches Ti–O"}, {"frequency_cm-1": 495, "symmetry": "A", "area_percent_of_strongest": 32, "kinetic_energy_and_motion": "O 96%; stretches Ti–O"}, {"frequency_cm-1": 518, "symmetry": "A", "area_percent_of_strongest": 31, "kinetic_energy_and_motion": "O 84%, Ti 15%; stretches Ti–O"}, {"frequency_cm-1": 521, "symmetry": "B", "area_percent_of_strongest": 10, "kinetic_energy_and_motion": "O 72%, Ti 25%; stretches Ti–O"}, {"frequency_cm-1": 602, "symmetry": "A", "area_percent_of_strongest": 38, "kinetic_energy_and_motion": "O 94%; stretches Ti–O"}, {"frequency_cm-1": 639, "symmetry": "A", "area_percent_of_strongest": 4, "kinetic_energy_and_motion": "O 99%; stretches Ti–O"}, {"frequency_cm-1": 645, "symmetry": "B", "area_percent_of_strongest": 19, "kinetic_energy_and_motion": "O 94%; stretches Ti–O"}, {"frequency_cm-1": 659, "symmetry": "B", "area_percent_of_strongest": 13, "kinetic_energy_and_motion": "O 79%, Ti 20%; stretches Ti–O"}, {"frequency_cm-1": 703, "symmetry": "A", "area_percent_of_strongest": 7, "kinetic_energy_and_motion": "O 100%; stretches Ti–O"}, {"frequency_cm-1": 804, "symmetry": "A", "area_percent_of_strongest": 9, "kinetic_energy_and_motion": "O 95%; stretches Ti–O"}], "optical_modes_by_where_symmetry_allows_them": {"Raman and infrared": "15A + 18B"}, "mean_electronic_permittivity": 5.88}, "ground_state": {"method": "r²SCAN", "program": "dft", "energy_above_hull_meV_per_atom": 23, "magnetic_order": "none"}, "notes_on_the_results": {"notes": ["The line at 317 cm⁻¹ is 72% as strong as the strongest, so the calculation's error could make them change places.", "In the vibration at 424 cm⁻¹, with the largest move of an atom taken as 0.1 Å, the first-order changes of length include −0.05 to +0.10 Å for Ti–O (1.85 to 2.16 Å long, and changing most at 2.14).", "For the three strongest lines, the sites with at least 15% of the kinetic energy are: O2 (52%) and O4 (26%) in the A line at 424 cm⁻¹; Ti2 (42%) and O1 (18%) in the A line at 317 cm⁻¹; O3 (43%), O1 (27%) and O4 (22%) in the A line at 417 cm⁻¹. An element's sites are numbered in the structure's order.", "With a least direct gap of only 3.01 eV in r²SCAN, the Raman strengths are rough, and in our test a gap of 1.2 eV gave ZnO the wrong strongest line. They grow fast as a gap narrows, so any error in the gap shows in them, and a laser of 2.33 eV that is near the real gap, or above it, gives other strengths, by resonance.", "Polar modes are given at their transverse frequencies, with only the Raman area that is scattered within about 15 cm⁻¹ of those. Their longitudinal and oblique waves scatter at other frequencies, up to 827 cm⁻¹, and are left out of the lines, the total and the shares.", "A separate calculation of its harmonic spectrum, by frozen waves, found no imaginary mode at its own wavevectors."]}, "run_times": {"this_property": ["r²SCAN DFPT Γ-point phonons, permittivity and Born charges with their ground state (12 atoms, 72 k-points, further k-points of its own for the field's response): 27 s on 16 vCPUs (AMD EPYC).", "r²SCAN DFPT Raman tensors and χ⁽²⁾ with their ground state (12 atoms, 48 k-points, 80-point k-mesh for the density and further k-points of its own for the field's response): 67 s on 16 vCPUs (Intel Xeon).", "Together these used 25 vCPU-minutes."]}}